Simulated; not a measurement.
{"material": "amorphous Al₆₁Si₂₃Y₁₆ oxide", "nominal_atomic_percent": {"Al": 23.33, "O": 61.76, "Si": 8.8, "Y": 6.12}, "how_its_cells_were_made": "The learned potential PET-MAD-S 1.6 cooled 6 melts of about 102 atoms (starting temperature 3800 to 4100 K) at 83 to 91 K/ps, with its pressure corrected to DFT's, to 45% of their starting temperature, and then to 300 K in a few ps. VASP, in r²SCAN+rVV10 without spin, then relaxed each glass's atoms and volume at 0 K. Springs kept the hot anions from pairing. So fast a quench leaves more disorder than a real glass has, and the composition may really crystallise or unmix.", "cell": "Number 6 of 6. One cell's values scatter about the glass's.", "atoms_in_the_cell": {"Al": 24, "O": 63, "Si": 9, "Y": 6}, "structure": {"method": "A learned potential's quench, last relaxed in r²SCAN+rVV10 by our DFT code.", "cubic_cell_side_angstrom": 10.581, "positions_angstrom": {"Al": [[2.86, 7.1, 1.46], [3.27, 4.68, 6.66], [0.3, 3.53, 6.26], [8.74, 4.04, 1.11], [8.08, 4.18, 8.26], [3.27, 0.44, 4.16], [7.09, 2.05, 2.86], [0.82, 5.87, 3.97], [8.43, 1.69, 6.47], [9.2, 7.05, 2.04], [5.35, 2.6, 8.98], [1.1, 4.42, 1.38], [9.63, 9.44, 7.72], [2.73, 6.86, 8.76], [10.53, 8.28, 5.09], [8.39, 7.08, 9.22], [7.04, 10.07, 8.59], [2.53, 2.51, 0.16], [5.41, 6.28, 5.43], [2.1, 9.57, 6.93], [10.47, 3.56, 9.3], [5.63, 5.67, 8.61], [9.14, 9.3, 0.68], [7.14, 1.11, 0.32]], "O": [[6.28, 4.06, 8.98], [1.84, 0.83, 10.54], [8.14, 5.45, 2.31], [2.29, 5.72, 7.56], [4.32, 6.15, 1.59], [10.28, 9.69, 4.05], [3.24, 8.7, 0.56], [1.67, 0.89, 3.53], [6.81, 6.45, 9.61], [10.11, 7.0, 3.58], [8.52, 5.52, 5.09], [6.29, 0.63, 1.88], [2.67, 0.57, 7.57], [10.23, 1.87, 9.41], [1.49, 7.21, 5.08], [5.66, 9.37, 9.6], [8.19, 8.62, 8.4], [4.14, 7.19, 4.8], [5.05, 5.33, 6.92], [2.5, 3.25, 1.74], [3.74, 4.39, 5.01], [6.46, 1.29, 9.27], [3.73, 1.59, 5.37], [2.81, 9.48, 5.22], [5.3, 10.29, 4.32], [3.8, 0.06, 2.49], [2.73, 8.55, 8.18], [7.71, 9.49, 4.78], [8.06, 10.34, 10.37], [4.04, 2.15, 10.02], [6.02, 10.03, 6.98], [0.44, 9.38, 6.56], [6.72, 7.25, 5.96], [9.99, 2.08, 5.74], [2.5, 8.15, 2.93], [8.14, 5.88, 7.68], [9.35, 7.72, 6.23], [10.33, 5.78, 0.99], [0.56, 4.31, 4.71], [5.74, 8.64, 2.28], [4.31, 6.49, 9.33], [8.57, 8.87, 2.36], [0.21, 8.26, 0.97], [1.36, 3.81, 10.21], [5.5, 2.72, 3.33], [7.03, 1.28, 5.36], [8.9, 4.19, 9.92], [0.05, 9.84, 9.19], [7.61, 2.64, 1.19], [4.39, 2.74, 7.45], [8.02, 3.33, 3.8], [7.56, 3.12, 6.97], [10.25, 3.45, 1.86], [6.15, 5.19, 4.2], [2.01, 3.12, 6.8], [8.48, 7.59, 0.41], [1.85, 5.64, 2.52], [10.28, 0.17, 1.03], [10.03, 4.01, 7.69], [8.55, 0.28, 7.48], [1.91, 6.63, 10.43], [8.55, 0.88, 3.18], [10.2, 6.92, 9.13]], "Si": [[3.11, 1.92, 6.82], [2.83, 7.98, 4.5], [0.31, 6.95, 10.55], [8.17, 6.65, 6.24], [8.74, 9.9, 3.59], [5.34, 10.1, 2.64], [0.22, 0.57, 10.09], [7.73, 4.91, 3.84], [6.49, 10.3, 5.49]], "Y": [[4.07, 4.38, 2.85], [10.45, 2.08, 3.58], [5.61, 7.62, 0.38], [5.72, 3.12, 5.48], [1.67, 9.94, 1.87], [3.71, 10.1, 9.55]]}}, "density": {"method": "The volume that VASP's r²SCAN+rVV10 gave after the learned potential's quench.", "known_error": "It was 4% from the measured density (root mean square) in 45 oxide glasses and dense films.", "g_per_cm3": 3.42}, "thermal_conductivity": {"method": "Calculated by the harmonic theory of Allen and Feldman, in r²SCAN+rVV10 without spin, by our plane-wave PAW DFT code. That relaxed the cell's atoms again at its volume, to 0.003 eV/Å, and found its force constants by perturbation theory, at 500 eV and Γ. They were interpolated to 4×4×4 wavevectors, with the long-ranged forces of the Born charges. A mode's diffusivity sums its couplings to the others by the heat flux, and we gave that sum's delta function a Gaussian's standard deviation of 1.4 meV, which is four spacings of the lower half of the modes. The modes have Bose–Einstein statistics, and the structure is frozen at every temperature. Anharmonicity, the long free paths of sound waves, any electrons' heat and a film's interfaces are left out.", "known_error": "It usually reads low, and it failed its check on films. For about 55 bulk oxide glasses at room temperature, it gave a median 0.8 of the measured value, and 0.65 to 1.1 for eight in ten. About a quarter of those were measured as diffusivities, which we multiplied by our own heat capacities. For 19 oxide and nitride films the median was 0.8 too, but that range was 0.5 to 1.6, and it predicted the changes between one laboratory's films no better than assuming none. In–Zn and In–Ga–Zn oxides read 0.45 to 0.75, and no oxide of Hf or Zr could be checked. Other temperatures are nearly unchecked, and the cold values can be much lower still, as Si₃N₄'s was at 100 K.", "at_300_k_w_per_m_k": 1.11, "along_x_y_and_z_at_300_k_w_per_m_k": [1.09, 1.14, 1.12], "by_temperature_w_per_m_k": {"100 K": 0.472, "150 K": 0.711, "200 K": 0.889, "250 K": 1.02, "300 K": 1.11, "400 K": 1.24, "500 K": 1.31, "600 K": 1.36}}, "dielectric_response": {"method": "Perturbation theory in r²SCAN+rVV10 by our DFT code, on a shifted 2×2×2 mesh, with the ions' part from the harmonic modes at Γ. One soft mode can dominate that part in a cell.", "known_error": "These weren't themselves checked against measurements. In 356 oxide cells both constants were a median 2% above those of a method in VASP, whose static constant erred by about 25% against measured oxides. That one was 1.6 to 1.8 times too high for five of nine films with much La or Zr, and only 0.4 to 0.6 of the four highest measured constants, those of Nb₂O₅, SrTa₂O₆, LaLuO₃ and a bismuth borate.", "electronic_dielectric_constant": 2.9, "static_dielectric_constant": 9.5, "mean_born_charges_e": {"Al": 2.81, "O": -1.86, "Si": 3.16, "Y": 3.56}}, "run_times": ["r²SCAN+rVV10 relaxation, perturbation theory with a field and Allen–Feldman sums in our DFT code (102 atoms): 384 s on 16 vCPUs (AMD EPYC)."]}